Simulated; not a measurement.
{"formula": "La2CuAgAs2O2", "space_group": "P-4m2", "property": "orbital make-up of the electronic states", "method": {"name": "r²SCAN, with Löwdin's projections of the states", "program": "our DFT code", "known_error": "In our tests on 61 crystals, our DFT code and VASP agreed within 0.05 eV on a centre and 1 point on a share nine times in ten, but another choice of orbitals often changes a share by 10 to 60% of itself, and typically moves a centre by 0.1 eV, or by 0.3 for an early metal's d and 0.7 for a metal's p."}, "notes": ["Our DFT code projects the states on free atoms' orbitals, made orthogonal by Löwdin's method, and our own script averages over energy, so counts and shares are approximate.", "A shell's centre is the mean energy of the middle 80% of its filled states, over all its element's atoms, and its marks are the means around their 10% and 90% points. Its count includes its share of the bonds, so a formally empty shell has one too.", "What a shell has below the lowest energy that is counted, as in the 2s bands of N, O and F, is left out, so its count can be short.", "Energies are from the Fermi level, and states are counted down to −12 eV, or −17 for As 4s. A shell may have gaps between its marks, so its centre is a mean and needn't be a level. Weight in a distant band can pull a mark far out, and the centre too.", "Densities of states are of both spins, and are converged to about 5%, except beside narrow peaks and in dips. Those at the Fermi level are averaged over about 0.1 eV, so beside a steep edge they take in its tail.", "The rest of the states lies in shells that aren't named, such as most elements' outer s, or in no orbital, as between the atoms. Most metals' empty p shells aren't projected on, so their neighbours' counts and shares take in part of that weight.", "The d shell of La is wide enough to take in part of the neighbours' states, so its weight in the filled states and at the Fermi level can be too high.", "The f shell of La is empty in the free atom, so its count is mixed in from other states, and its weight in the filled states and at the Fermi level depends much on the projection.", "The remaining notes are on the crystal's structure and ground state.", "r²SCAN binds monovalent Cu in oxides too weakly against divalent Cu and the metal, by about 0.1 eV for each Cu atom in our test against measurement. So it makes Cu₂O unstable against CuO and Cu, though the real one is stable."], "structure": {"cell": {"a": 4.149, "c": 8.79}, "sites": [["La", "2g", 0, 0.5, 0.3646], ["Cu", "1a", 0, 0, 0], ["Ag", "1b", 0.5, 0.5, 0], ["As", "2g", 0, 0.5, 0.8331], ["O", "1c", 0.5, 0.5, 0.5], ["O", "1d", 0, 0, 0.5]], "relaxed_in": "r²SCAN", "starting_structure": "a calculated one from the Open Quantum Materials Database"}, "values": {"filled_shells": {"La 5d": {"electrons_per_atom": 1.4, "centre_eV": -3.75, "lower_mark_eV": -6.4, "upper_mark_eV": -1.4}, "La 4f": {"electrons_per_atom": 0.2, "centre_eV": -2.77, "lower_mark_eV": -4.1, "upper_mark_eV": -0.4}, "Cu 3d": {"electrons_per_atom": 9.7, "centre_eV": -2.73, "lower_mark_eV": -3.5, "upper_mark_eV": -1.5}, "Ag 4d": {"electrons_per_atom": 9.7, "centre_eV": -5.11, "lower_mark_eV": -5.8, "upper_mark_eV": -3.1}, "As 4s": {"electrons_per_atom": 1.7, "centre_eV": -10.85, "lower_mark_eV": -11.5, "upper_mark_eV": -6.4}, "As 4p": {"electrons_per_atom": 4.0, "centre_eV": -2.56, "lower_mark_eV": -5.4, "upper_mark_eV": -0.3}, "O 2p": {"electrons_per_atom": 4.7, "centre_eV": -3.57, "lower_mark_eV": -4.3, "upper_mark_eV": -2.7}}, "states_at_the_fermi_level_per_eV_per_atom": 0.49, "mean_states_per_eV_per_atom_in_ranges_from_the_fermi_level": {"−1.5 to 0 eV": 0.42, "−0.3 to 0 eV": 0.51, "0 to 0.3 eV": 0.43, "0 to 1.5 eV": 0.17}, "shares_at_the_fermi_level_percent": {"As 4p": 62, "Cu 3d": 11, "Ag 4d": 8, "La 5d": 7, "O 2p": 3, "La 4f": 3, "As 4s": 1, "the rest": 6}, "states_at_the_fermi_level_per_eV_per_atom_of_its_element": {"La 5d": 0.13, "La 4f": 0.056, "Cu 3d": 0.44, "Ag 4d": 0.3, "As 4s": 0.018, "As 4p": 1.22, "O 2p": 0.057}}, "ground_state": {"method": "r²SCAN", "program": "our DFT code", "energy_above_hull_meV_per_atom": 62, "magnetic_order": "none"}, "notes_on_the_results": {"notes": ["Within 1.5 eV of the Fermi level the density of states, per eV and atom and averaged over about 0.1 eV, is highest (0.56) at −0.35 eV. It stays above half of that from −1.78 to +0.33 eV, which reaches beyond those 1.5 eV. Within 1.5 eV of the Fermi level it is lowest (0.000) at the upper end of that range."]}, "run_times": {"this_property": ["Our DFT code, r²SCAN single point with density of states (8 atoms, 324 k-points, 2,048-point k-mesh for the density of states): 21 s on 16 vCPUs (AMD EPYC)."]}}